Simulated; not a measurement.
{"formula": "YVO4", "space_group": "I4_1/amd", "property": "an insulator's band gap by Slater's half-occupation idea, a semilocal stand-in for GW", "method": {"name": "the DFT-1/2 method, starting from the crystal as relaxed in r²SCAN", "program": "VASP 6.6.1; Quantum ESPRESSO 7.5 for the free atoms' tabulated potentials", "run_in": "PBEsol-1/2", "in_general": "Ferreira, Marques and Teles's method (2008) adds to PBEsol the change in an atom's potential on losing half an electron, cut off to give the widest gap. It is self-consistent, without spin–orbit coupling. Against Tran and Blaha's measured gaps (2017), ours average 0.3 eV too wide for 32 semiconductors (at worst 1.0), and too narrow for five wide-gap oxides (0.5), seven wide-gap halides (1.0), and copper(I) oxide and halides (0.9). Quantum ESPRESSO's atomic code gives that change in the potential, and VASP the levels. Our own scripts trim the change, add it to the PAW data, choose the shells and radii, and find the band edges.", "caveats": ["Its base functional and its rule for d shells were kept here partly because the alternatives overshot measured gaps further, and this crystal may have been among those compared."]}, "structure": {"origin_choice": 2, "cell": {"a": 7.129, "c": 6.284}, "sites": [["Y", "4a", 0, 0.75, 0.125], ["V", "4b", 0, 0.25, 0.375], ["O", "16h", 0, 0.066, 0.2014]], "relaxed_in": "r²SCAN", "starting_structure": "a measured one from the Crystallography Open Database"}, "values": {"band_gap_in_PBEsol-1/2_in_eV": 4.21, "excess_of_the_least_direct_gap_over_the_band_gap_in_PBEsol-1/2_in_eV": 0}, "notes_on_the_results": {"notes": ["Band gap in PBEsol-1/2, by VASP, on the structure that r²SCAN gave: 4.21 eV, direct, at Γ.", "In plain PBEsol, the valence top's projection on the atoms' orbitals is 99% O p. Half an electron was taken from O 2p.", "The radius was scanned on a coarser k-mesh, where plain PBEsol gives a gap of 2.92 eV. With O 2p's potential cut off at 1.24, 1.45 and 1.70 Å, the gap is 4.09, 4.21 and 3.89 eV, so 1.40 Å was taken, at the peak of a curve through those.", "With the correction, the projection is 99% O p at the valence top, and 86% V d at the conduction bottom.", "Band gap in r²SCAN itself, by our DFT code in the ground state: 3.34 eV, direct, at Γ."]}, "run_times": {"this_calculation": ["VASP, PBEsol-1/2 ground state and band-edge search, with the coarser runs that choose the correction (12 atoms, 4×4×4 k-mesh): 2.7 min on 16 vCPUs (AMD EPYC)."]}}